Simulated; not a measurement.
{"material": "amorphous SiO₂/largely crystalline HfO₂ with an oxide layer of 75% P and 25% Li", "family": "dipole layers between amorphous silica and largely crystalline hafnia", "design": {"dopant": "Li", "codopant": "P", "share": 75}, "added_cations_1e14_per_cm2": {"Li": 1.81, "P": 5.44}, "method": "Learned potentials made this structure. NEP89 quenched the two films, and PET-MAD relaxed them, and then, with every mass set to 25 u, melted the middle of the stack at 5000 K, held it at 3200 K for 4.5 ps, cooled it to 1400 K in 9 ps and then to 100 K, and relaxed it. r²SCAN at 500 eV (PAW, Γ point, dipole correction) then relaxed it for up to 12 steps, towards 0.12 eV/Å. Atoms tagged 0 stayed where the potentials put them, and those tagged 2 moved as one body. The undoped stacks' and crystalline oxides' values were calculated beforehand in the DFT code, with the same PAW files. A threshold shift is the vacuum step of a blank, which is the same stack with a layer of HfO₂, less this stack's. In trials with P alone, no chain of bonds joined the silica to the hafnia in 3 of 16 cells. The shift of such a cell is that of two separate faces with the oxide between them, and not of a bonded gate stack.", "check_against_measurements": "This method missed its check: for six elements, differences between mean shifts were 0.32 V off, where 0.25 was allowed and predicting no change gives 0.44. That supports a large change's direction, and not its size. The other quantities are unchecked. No measured shift was compared for Li. No measured shift was compared for P.", "limits": "There is no silicon channel, gate metal or fixed charge, and the layer was put at the interface by hand. The potentials have no explicit long-range electrostatics. PET-MAD's energies favour large dipoles more than r²SCAN's do, so it probably exaggerates differences between layers. The slab's free faces can set its gap. The melt's height is fixed by an assumed volume for each oxide, which the added thickness mostly repeats.", "note": "This is one small glass. Its step scatters from glass to glass by 0.6 to 1.2 V, depending on the layer, so only the mean of many is a prediction. A state's shares are as the DFT code divides it among the atoms, and another division would give other shares.", "zero_of_the_shifts": "The blank only adds HfO₂ to HfO₂, which should shift nothing, yet its vacuum step lies 0.26 ± 0.05 V from that of the stack with no layer, for an unknown cause. So the zero of these shifts is unsure by about that much, and those from the blank were mostly more negative than the measured ones.", "threshold_shift_of_all_cells_V": {"mean": -0.681, "standard_error": 0.123, "cells": 127, "mean_from_the_stack_with_no_layer": -0.417}, "r2SCAN": {"vacuum_step_hafnia_less_silica_eV": -1.869, "slab_gap_eV": 3.655, "highest_filled_state_shares": {"Si": 0.01, "O": 0.94, "Hf": 0.0, "Li": 0.02, "P": 0.03}, "lowest_empty_state_shares": {"Si": 0.0, "O": 0.39, "Hf": 0.61, "Li": 0.0, "P": 0.0}, "threshold_shift_V": -0.213, "largest_force_left_eV_per_angstrom": 0.082, "dopants": {"Li": {"effective_coordination_number": 2.64, "oxygen_bond_angstrom": 1.912, "share_of_its_oxygens_on_Si": 0.17, "share_of_its_oxygens_on_Hf": 0.0}, "P": {"effective_coordination_number": 3.79, "oxygen_bond_angstrom": 1.535, "share_of_its_oxygens_on_Si": 0.18, "share_of_its_oxygens_on_Hf": 0.45}}, "Si_O_Si_bridges": 46, "oxygens_on_one_Si": 4, "O_O_bonds": 0}, "structure_from_the_learned_potentials": {"cell_angstrom": [10.5, 10.5, 30.0], "elements": "Si Si Si O O Si O Si O O O O O Si O Si O Si O O O Si O O Si O O O O O Si Si Si O Si Si O Si O O O O Si O Si O O O O O Si Si O O O Si Si O O O Si O O Si O O O O O O O O Hf O O O Hf O O O O O O O O O O O Hf Hf O O O O Hf O Hf Hf Hf Hf Hf O O O O Hf O Hf O Hf Hf O O O O Hf O O Hf O Hf Hf Hf O O Hf Hf O Hf Hf O O O O Hf O O O O O O O O O O O Li O P O P P O O P O O O O O O Li O O O O P P", "tags": "100000100111101010100010000011111100110000011010001111111110111101101000122212212212222111111221112121211212122211211122211221112212212111221221111111111111111111111111", "positions_angstrom": [[4.192, 6.599, 12.061], [4.351, 6.326, 9.012], [2.448, 8.462, 8.163], [2.838, 4.144, 6.323], [7.627, 9.33, 5.465], [5.653, 1.527, 7.912], [5.02, 0.909, 9.245], [7.677, 0.293, 6.159], [6.146, 0.677, 6.593], [0.917, 4.121, 12.764], [8.124, 7.529, 12.763], [3.792, 6.509, 10.498], [3.83, 8.027, 12.748], [7.079, 5.138, 6.265], [8.274, 9.983, 11.94], [1.261, 4.443, 6.572], [2.191, 4.257, 10.57], [0.442, 7.311, 6.513], [4.759, 9.492, 10.895], [1.574, 8.473, 6.779], [0.241, 3.421, 5.771], [9.214, 2.897, 6.088], [7.815, 4.894, 12.1], [8.537, 1.519, 5.428], [8.112, 7.9, 6.095], [5.745, 7.101, 8.853], [7.882, 7.853, 7.716], [10.353, 6.924, 7.964], [10.038, 4.018, 10.423], [0.292, 9.973, 11.333], [0.075, 7.605, 9.43], [9.308, 10.014, 10.697], [7.389, 6.414, 11.809], [0.516, 6.294, 10.265], [7.291, 6.694, 8.705], [4.309, 4.074, 7.001], [6.147, 9.133, 13.204], [7.738, 9.075, 13.17], [3.362, 9.729, 8.511], [4.557, 2.524, 7.313], [8.149, 4.062, 5.703], [8.451, 0.153, 7.577], [8.473, 1.536, 8.446], [9.368, 8.601, 9.873], [3.936, 10.411, 9.851], [7.405, 5.312, 7.857], [1.4, 8.518, 9.381], [3.285, 7.091, 8.077], [7.002, 2.208, 8.515], [9.685, 7.836, 5.661], [4.724, 9.371, 12.522], [10.34, 3.264, 11.824], [7.805, 6.578, 10.231], [3.342, 5.391, 12.735], [0.629, 1.993, 11.278], [1.359, 0.616, 11.564], [3.14, 1.364, 13.456], [8.998, 0.885, 9.861], [1.752, 0.622, 13.128], [4.376, 4.826, 8.436], [2.469, 4.144, 12.189], [5.801, 6.468, 12.084], [8.931, 4.853, 14.293], [0.833, 4.762, 9.775], [0.984, 4.418, 8.192], [2.685, 0.561, 10.643], [3.237, 2.781, 12.674], [9.368, 2.627, 7.686], [8.934, 1.108, 16.289], [7.318, 6.586, 5.53], [1.026, 5.926, 5.935], [5.529, 4.662, 6.075], [0.74, 9.845, 20.456], [3.817, 6.35, 22.749], [6.304, 1.104, 24.508], [3.817, 9.85, 22.751], [6.708, 2.896, 20.326], [6.347, 6.35, 22.551], [1.1, 6.346, 22.572], [2.754, 6.065, 19.602], [6.304, 4.602, 24.506], [3.505, 1.096, 24.569], [5.278, 2.878, 18.891], [8.744, 8.098, 24.572], [1.059, 4.597, 24.528], [6.304, 8.107, 24.501], [9.074, 2.843, 22.757], [10.299, 2.476, 18.906], [6.365, 9.752, 20.412], [3.784, 7.97, 19.205], [5.179, 7.989, 20.905], [0.199, 4.559, 20.77], [2.027, 8.427, 15.106], [6.346, 9.857, 22.547], [2.356, 6.347, 24.152], [4.784, 9.839, 19.137], [0.97, 6.532, 20.414], [9.34, 4.466, 18.918], [10.192, 1.095, 23.052], [8.89, 1.153, 18.354], [7.597, 9.848, 24.136], [2.182, 8.374, 20.318], [1.101, 9.848, 22.571], [7.598, 5.776, 18.494], [2.147, 0.763, 19.958], [2.356, 2.846, 24.151], [10.024, 6.558, 19.007], [10.189, 4.595, 23.054], [7.527, 0.819, 19.885], [7.597, 6.348, 24.138], [2.356, 9.847, 24.152], [9.073, 9.846, 22.755], [10.294, 8.112, 21.022], [10.362, 1.103, 21.043], [6.349, 2.846, 22.549], [1.086, 2.65, 20.427], [5.292, 4.643, 20.805], [6.551, 4.978, 16.285], [7.597, 2.844, 24.138], [3.504, 8.097, 24.568], [4.935, 4.6, 23.032], [4.098, 4.629, 19.029], [6.613, 6.306, 20.29], [1.101, 2.842, 22.57], [3.82, 2.849, 22.753], [9.022, 8.125, 18.076], [3.973, 1.32, 19.346], [0.248, 8.444, 16.958], [4.934, 8.101, 23.03], [4.936, 1.1, 23.032], [9.885, 9.92, 18.944], [1.06, 8.099, 24.529], [8.743, 4.594, 24.57], [1.499, 2.484, 16.745], [10.19, 8.098, 23.054], [7.877, 4.618, 20.609], [7.91, 2.952, 18.675], [7.544, 8.209, 19.718], [1.06, 1.099, 24.529], [8.746, 1.094, 24.57], [2.942, 3.148, 19.892], [9.074, 6.347, 22.76], [3.503, 4.599, 24.567], [5.225, 1.162, 20.942], [4.285, 0.304, 13.126], [8.265, 9.672, 14.637], [6.472, 2.974, 15.617], [0.96, 4.509, 18.134], [1.757, 4.143, 16.899], [3.57, 1.162, 17.374], [1.644, 8.832, 16.452], [7.808, 0.093, 15.872], [9.032, 4.736, 16.929], [6.52, 0.793, 15.65], [8.1, 4.009, 13.394], [8.149, 7.066, 16.528], [7.85, 9.713, 17.195], [2.689, 8.553, 17.575], [3.264, 4.237, 17.226], [3.11, 1.629, 15.064], [1.418, 4.76, 15.613], [0.162, 5.274, 14.455], [9.046, 2.894, 12.696], [5.134, 6.434, 18.832], [1.526, 0.054, 16.438], [6.881, 3.326, 13.874], [2.438, 1.298, 16.404], [7.748, 5.607, 16.883]]}, "structure_after_r2SCAN": {"cell_angstrom": [10.5, 10.5, 30.0], "elements": "Si Si Si O O Si O Si O O O O O Si O Si O Si O O O Si O O Si O O O O O Si Si Si O Si Si O Si O O O O Si O Si O O O O O Si Si O O O Si Si O O O Si O O Si O O O O O O O O Hf O O O Hf O O O O O O O O O O O Hf Hf O O O O Hf O Hf Hf Hf Hf Hf O O O O Hf O Hf O Hf Hf O O O O Hf O O Hf O Hf Hf Hf O O Hf Hf O Hf Hf O O O O Hf O O O O O O O O O O O Li O P O P P O O P O O O O O O Li O O O O P P", "tags": "100000100111101010100010000011111100110000011010001111111110111101101000122212212212222111111221112121211212122211211122211221112212212111221221111111111111111111111111", "positions_angstrom": [[4.199, 6.542, 12.054], [4.351, 6.326, 9.012], [2.448, 8.462, 8.163], [2.838, 4.144, 6.323], [7.627, 9.33, 5.465], [5.653, 1.527, 7.912], [5.03, 0.906, 9.247], [7.677, 0.293, 6.159], [6.146, 0.677, 6.593], [0.922, 4.017, 12.769], [8.149, 7.376, 12.718], [3.787, 6.48, 10.497], [3.884, 7.996, 12.704], [7.079, 5.138, 6.265], [8.292, 9.883, 11.926], [1.261, 4.443, 6.572], [2.205, 4.216, 10.589], [0.442, 7.311, 6.513], [4.873, 9.413, 10.825], [1.574, 8.473, 6.779], [0.241, 3.421, 5.771], [9.214, 2.897, 6.088], [7.79, 4.74, 12.073], [8.537, 1.519, 5.428], [8.112, 7.9, 6.095], [5.745, 7.101, 8.853], [7.882, 7.853, 7.716], [10.353, 6.924, 7.964], [10.07, 3.95, 10.407], [0.296, 9.937, 11.35], [0.092, 7.572, 9.436], [9.322, 9.98, 10.685], [7.389, 6.271, 11.784], [0.519, 6.254, 10.266], [7.291, 6.694, 8.705], [4.309, 4.074, 7.001], [6.212, 9.042, 13.202], [7.801, 8.917, 13.125], [3.362, 9.729, 8.511], [4.557, 2.524, 7.313], [8.149, 4.062, 5.703], [8.451, 0.153, 7.577], [8.473, 1.536, 8.446], [9.38, 8.569, 9.864], [3.992, 10.358, 9.846], [7.405, 5.312, 7.857], [1.415, 8.487, 9.393], [3.285, 7.091, 8.077], [7.002, 2.208, 8.515], [9.685, 7.836, 5.661], [4.822, 9.302, 12.454], [10.385, 3.166, 11.78], [7.811, 6.495, 10.22], [3.343, 5.345, 12.742], [0.729, 1.928, 11.242], [1.409, 0.536, 11.573], [3.23, 1.276, 13.42], [9.003, 0.862, 9.861], [1.824, 0.544, 13.137], [4.376, 4.826, 8.436], [2.48, 4.085, 12.209], [5.804, 6.348, 12.07], [8.902, 4.601, 14.273], [0.855, 4.728, 9.78], [0.984, 4.418, 8.192], [2.75, 0.453, 10.684], [3.267, 2.732, 12.714], [9.368, 2.627, 7.686], [9.319, 0.663, 16.27], [7.318, 6.586, 5.53], [1.026, 5.926, 5.935], [5.529, 4.662, 6.075], [1.12, 9.334, 20.404], [4.211, 5.828, 22.698], [6.699, 0.582, 24.458], [4.212, 9.328, 22.7], [7.058, 2.39, 20.274], [6.741, 5.828, 22.501], [1.494, 5.824, 22.522], [3.116, 5.55, 19.538], [6.698, 4.079, 24.455], [3.899, 0.574, 24.518], [5.633, 2.363, 18.825], [9.138, 7.576, 24.521], [1.453, 4.075, 24.478], [6.698, 7.584, 24.451], [9.468, 2.321, 22.706], [10.62, 1.994, 18.917], [6.723, 9.24, 20.359], [4.148, 7.458, 19.131], [5.551, 7.473, 20.858], [0.577, 4.055, 20.725], [2.338, 7.804, 15.062], [6.74, 9.335, 22.497], [2.75, 5.825, 24.101], [5.154, 9.317, 19.086], [1.332, 6.015, 20.348], [9.68, 3.963, 18.877], [10.586, 0.573, 23.001], [9.236, 0.668, 18.337], [7.991, 9.326, 24.086], [2.552, 7.855, 20.248], [1.495, 9.326, 22.52], [7.905, 5.196, 18.491], [2.504, 0.259, 19.854], [2.75, 2.324, 24.101], [10.35, 6.072, 18.962], [10.583, 4.073, 23.004], [7.888, 0.317, 19.88], [7.991, 5.826, 24.088], [2.75, 9.325, 24.102], [9.468, 9.324, 22.704], [10.676, 7.601, 20.975], [10.754, 0.582, 21.002], [6.743, 2.324, 22.498], [1.464, 2.139, 20.38], [5.655, 4.127, 20.741], [6.823, 4.482, 16.324], [7.991, 2.322, 24.087], [3.898, 7.575, 24.517], [5.33, 4.078, 22.982], [4.462, 4.12, 18.943], [6.97, 5.792, 20.246], [1.495, 2.319, 22.519], [4.214, 2.326, 22.702], [9.379, 7.663, 18.036], [4.34, 0.8, 19.258], [0.608, 7.971, 16.932], [5.328, 7.579, 22.98], [5.331, 0.578, 22.981], [10.238, 9.429, 18.916], [1.454, 7.577, 24.478], [9.137, 4.072, 24.519], [1.86, 1.893, 16.935], [10.584, 7.576, 23.003], [8.25, 4.092, 20.598], [8.245, 2.444, 18.627], [7.9, 7.703, 19.658], [1.455, 0.577, 24.478], [9.141, 0.572, 24.52], [3.312, 2.633, 19.818], [9.468, 5.825, 22.709], [3.897, 4.077, 24.516], [5.566, 0.642, 20.883], [4.386, 0.26, 12.996], [8.437, 9.368, 14.595], [6.674, 2.599, 15.542], [1.273, 4.019, 18.091], [2.058, 3.56, 16.878], [3.986, 0.574, 17.266], [2.005, 8.301, 16.386], [8.115, -0.261, 15.886], [9.35, 4.269, 16.878], [6.86, 0.52, 15.77], [8.09, 3.797, 13.319], [8.412, 6.587, 16.57], [8.174, 9.295, 17.168], [3.055, 8.049, 17.508], [3.564, 3.742, 17.164], [3.329, 1.354, 15.052], [1.647, 4.006, 15.539], [0.189, 4.648, 14.637], [9.073, 2.738, 12.598], [5.49, 5.929, 18.778], [1.932, -0.481, 16.289], [6.891, 3.058, 13.763], [2.799, 0.787, 16.373], [8.04, 5.11, 16.878]]}, "run_times": ["melt and quench of 2 cells with the learned potential PET-MAD, 64 runs (168 atoms): 2,181 to 4,657 s each on 4 vCPUs (AMD EPYC, Intel Xeon).", "r²SCAN relaxation, 128 runs (168 atoms): 106 to 568 s each on 16 vCPUs (AMD EPYC, Intel Xeon).", "HSE06 single point, 4 runs (168 atoms): 390 to 736 s each on 16 vCPUs (AMD EPYC, Intel Xeon)."]}